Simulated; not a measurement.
{"formula": "WRh2Zn", "space_group": "P4/mmm", "property": "optical response and colour of a metal", "method": {"name": "r²SCAN", "program": "dft", "known_error": "In our tests on 21 metals, its reflectance near 633 nm missed the measured one by 4 percentage points in the median, but by 19 to 28 in copper, TiN and AuAl₂, and in an earlier test by 38 in VN."}, "notes": ["The spectrum is that of independent particles, without local fields or spin–orbit coupling. The free electrons' damping isn't calculated, but taken as 0.1 eV. The transitions between bands are smeared by 0.1 eV, and their lifetimes, which would smooth peaks and dips, are left out.", "A reflectance is a flat surface's at normal incidence, and the colour is that of its mirror reflection in daylight. They and ε are means over polarisations. The film is free-standing and has that mean ε, and the sunlight is AM1.5G. The sphere is far smaller than the wavelength, and a value for a range is a mean over photon energy. The dip is the lowest clear local minimum from 390 to 750 nm, and its place is only rough.", "The lowest plasmon is taken as the first energy at which ε₁ rises through zero with an ε₂ under 2, or under 5 if that zero is sharp. The strongest peak of energy loss can lie far higher. Over 8 eV ε₁ often grazes zero, so the plasmon can be many eV wide, and another zero could have counted. Its energy hasn't been tested against measurement."], "structure": {"cell": {"a": 2.813, "c": 7.073}, "sites": [["W", "1a", 0, 0, 0], ["Rh", "2h", 0.5, 0.5, 0.2568], ["Zn", "1b", 0, 0, 0.5]], "relaxed_in": "r²SCAN", "starting_structure": "a calculated one from the Alexandria database"}, "values": {"unscreened_plasma_energy_of_free_electrons_eV": 6.55, "least_unscreened_plasma_energy_over_polarisations_eV": 6.36, "polarisation_of_plasmon_and_onset": "none, as they are those of the mean ε", "lowest_plasmon_eV": 13.09, "interband_onset_eV": null, "reflectance_percent": {"450 nm": 60, "550 nm": 56, "633 nm": 59, "650 nm": 60}, "permittivity_at_633_nm": {"ε1": -0.99, "ε2": 27}, "dip_in_reflectance": {"wavelength_nm": 520, "reflectance_percent": 55}, "interband_ε2": {"0.5 eV": 30, "0.75 eV": 28, "1 eV": 28, "1.25 eV": 27, "1.5 eV": 29, "2 eV": 25, "3 eV": 20, "5 eV": 11}, "plasmonic_quality_−ε1/ε2_at_633_nm": 0.04, "colour_CIELAB": {"L*": 80, "a*": 4, "b*": -2, "C*": 4}, "sunlight_absorbed_by_an_opaque_piece_percent": 37, "daylight_through_a_10_nm_film_percent": 18, "width_of_hyperbolic_range_eV": 0.0, "absorption_of_a_small_sphere_in_water_um2_per_um3": {"400 to 700 nm": 11, "700 to 1350 nm": 4.7}, "mean_interband_ε2_from_800_to_2500_nm": 28}, "ground_state": {"method": "r²SCAN", "program": "dft", "energy_above_hull_meV_per_atom": 4, "magnetic_order": "none"}, "notes_on_the_results": {"notes": ["The free electrons' plasma energy is 6.55 eV (6.6 across c and 6.4 along c). The mean ε₁ first rises through zero at 2.18 eV, but with an ε₂ of 23 that is too damped to count as a plasmon. The lowest zero that is sharp, or has little loss, is the plasmon at 13.09 eV.", "The mean ε₂ of the transitions between bands is already over 1 at 0.3 eV, the lowest energy that is looked at, so no onset is given. A clear window, in which it stays under 1 just above the plasmon, is looked for only where the plasmon lies under 5 eV.", "At 633 nm, by axis, ε is 3.2 + 27i across c and −9.3 + 26i along c. Depending on the polarisation, it reflects 57% across c and 65% along c, a contrast of 9 points by the unrounded values.", "The absorption of a small sphere of it in water has no strong, clear peak between 0.5 and 5 eV, but rises to 51 μm² per μm³ by 5 eV. The sphere's plasmon needs ε₁ near −3.5 and a small ε₂.", "From 1.43 eV to 2.73 eV, ε₁ is negative for one polarisation and positive for another, and that is the widest of several such stretches. But to count as hyperbolic it has to be larger in size than ε₂ in both, and no such range is 0.05 eV wide. Within that stretch it comes nearest at 2.31 eV, where ε is 3.4 + 25i across c and −2.7 + 18i along c."]}, "run_times": {"this_property": ["r²SCAN single point with independent-particle optics (4 atoms, 1,014 k-points, 34 empty bands, k·p interpolation between the k-points): 6.1 min on 4 vCPUs (AMD EPYC)."]}}